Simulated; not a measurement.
{"formula": "CaNi2In5", "space_group": "Immm", "property": "electric field gradients and quadrupole couplings", "method": {"name": "r²SCAN", "program": "our DFT code", "known_error": "In our tests on 74 crystals, 83 quadrupole couplings of various elements lay typically 10% from the measured ones, and within 25% four times in five, though small ones can be far off."}, "notes": ["The gradients are for atoms at rest. Vzz is the tensor's principal value of largest size. A coupling is the size of eQVzz/h, for the isotope's tabulated quadrupole moment Q (Stone, IAEA, INDC(NDS)-0833, 2021). A site's number counts its element's sites in the structure's order.", "Spin–orbit coupling is left out, which can move the gradients at and beside In. In our tests it moved some heavy elements' by next to nothing, and Bi's in Bi₂Se₃ by over half.", "The gradient at Ni is less sure than the known error says. In our repeats of gradients over 0.3 × 10²¹ V/m² that passed our other checks, our DFT code's and VASP's sizes differed by over a quarter at 17 of 48 sites of Ni and 12 of 44 of Ir, against 4% of all others."], "caution": "Some of these results are doubtful; see the notes after them.", "structure": {"cell": {"a": 4.263, "b": 7.586, "c": 10.629}, "sites": [["Ca", "2a", 0, 0, 0], ["Ni", "4j", 0.5, 0, 0.2655], ["In", "2d", 0.5, 0, 0.5], ["In", "8l", 0, 0.2009, 0.3451]], "relaxed_in": "r²SCAN", "starting_structure": "a calculated one from the Alexandria database"}, "values": {"sites": {"Ca": {"Vzz_1e21_V_per_m2": 1.55, "asymmetry": 0.29, "isotope": "43Ca", "quadrupole_coupling_size_MHz": 1.53, "highest_NQR_line_MHz": 0.325}, "Ni": {"Vzz_1e21_V_per_m2": 0.64, "asymmetry": 0.59, "isotope": "61Ni", "quadrupole_coupling_size_MHz": 2.52, "highest_NQR_line_MHz": 1.33}, "In1": {"Vzz_1e21_V_per_m2": -21.2, "asymmetry": 0.06, "Vzz_axis": "along c (towards a neighbouring Ni)", "isotope": "115In", "quadrupole_coupling_size_MHz": 396, "highest_NQR_line_MHz": 65.9}, "In2": {"Vzz_1e21_V_per_m2": -8.17, "asymmetry": 0.92, "Vzz_axis": "at 23° to its shortest bond (to Ni)", "isotope": "115In", "quadrupole_coupling_size_MHz": 153, "highest_NQR_line_MHz": 23.6}}}, "ground_state": {"method": "r²SCAN", "program": "our DFT code", "energy_above_hull_meV_per_atom": 80, "magnetic_order": "none"}, "notes_on_the_results": {"notes": ["By Löwdin's projections, In1's p orbital along the axis of Vzz holds 0.84 electrons, and the two across it 0.65 each on average; In2's p orbital along the axis of Vzz holds 0.80 electrons, and the two across it 0.72 each on average. These counts move charge from anions to cations, so they compare only between sites with like neighbours, and to about 0.03 electron. In our tests an imbalance of under 0.2 electron followed the gradient poorly.", "At Ca and Ni, a coarser mesh of k-points may change the gradient by up to a quarter, or by 0.04 × 10²¹ V/m² where it is small.", "Where the asymmetry is near 1, Vzz's sign and axis say little."]}, "run_times": {"this_property": ["Our DFT code, r²SCAN single point with electric field gradients, 2 runs (8 atoms): 15 s (1,080 k-points) and 20 s (2,304 k-points) on 16 vCPUs (AMD EPYC).", "Our DFT code, r²SCAN single point (8 atoms, 540 k-points): 38 s on 4 vCPUs (Intel Xeon).", "Together these used 12 vCPU-minutes."]}}